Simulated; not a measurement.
{"formula": "Na8SnP4", "space_group": "Fd-3m", "property": "refractive index and optical absorption", "method": {"name": "r²SCAN by independent particles, moved to HSE06's gap, without excitons, local fields, phonons or spin–orbit coupling", "program": "dft", "known_error": "In our tests on 54 crystals with direct gaps over 1.2 eV, it missed the refractive index measured below the gap by 3% on average, while Abbe numbers were about a quarter too high, and absorption near the edge was often only half the measured."}, "notes": ["The onsets share the error of HSE06's gap. In our tests on 150 semiconductors to which it gave 1 to 4 eV, HSE06 missed the measured gap by 0.3 eV on average, and was up to about 1 eV too narrow in ionic ones."], "caution": "Some of these results are doubtful; see the notes after them.", "values": {"refractive_index_at_long_wavelengths": 2.49, "electronic_permittivity": 6.19, "refractive_index_at_589_nm": 2.69, "abbe_number": null, "onset_of_direct_absorption_at_1_per_μm_eV": 1.37, "onset_above_band_gap_eV": 0.05, "onset_of_direct_absorption_at_10_per_μm_eV": 2.55, "direct_absorption_at_589_nm_per_μm": 7.4, "efficiency_of_an_ideal_solar_cell_0.5_μm_thick_by_direct_absorption_percent": 31.4}, "structure": {"origin_choice": 2, "cell": {"a": 13.6}, "sites": [["Na", "16c", 0, 0, 0], ["Na", "48f", 0.4005, 0.125, 0.125], ["Sn", "8a", 0.125, 0.125, 0.125], ["P", "32e", 0.2334, 0.2334, 0.2334]], "relaxed_in": "r²SCAN", "starting_structure": "a guess, made by putting other elements into another crystal's structure, and relaxing or resizing it with learned potentials"}, "ground_state": {"method": "r²SCAN", "program": "dft", "energy_above_hull_meV_per_atom": 0, "magnetic_order": "none"}, "notes_on_the_results": {"notes": ["Every transition is moved up by 0.34 eV, which makes the least direct gap 1.36 eV, as in HSE06. The band gap in HSE06 is 1.32 eV, and without phonons nothing is absorbed between the two.", "The transition across r²SCAN's least direct gap, at Γ, is allowed: its Kane energy 2|p|²/m is 3.55 eV, as a mean over polarisations. That is summed over the 3 transitions within about 0.03 eV of the lowest.", "Up to 8 eV, the mean ε₂, smoothed by 0.1 eV, has peaks of 6.8 at 3.6 eV and 11 at 5.6 eV.", "Light of 589 nm lies above the direct gap, so the index there is the real part of a complex one, which we haven't tested and which can change fast with the wavelength. The index rises by 0.1626 from 656 to 486 nm, for an Abbe number of 10.3, which doesn't count, since the crystal absorbs at or near those wavelengths.", "Sunlight (AM1.5G) offers 35.4 mA/cm² above the band gap of 1.32 eV, of which a film 500 nm thick on a mirror, with no reflection at its front, absorbs 33.2. With only the radiative loss of a perfect absorber with that gap, a film's efficiency would be 31.4%.", "The remaining notes are on the crystal's structure and ground state.", "At its size, the gap in r²SCAN is typically 20 to 40% too narrow, by our tests, and can be under half the real one."]}, "run_times": {"this_property": ["HSE06 single point with band energies (26 atoms, 3×3×3 k-mesh, bands at 4 k-points): 36 s on 16 vCPUs (Intel Xeon).", "r²SCAN single point with independent-particle optics (26 atoms, 4×4×4 k-mesh, 221 bands, k·p interpolation between the k-points): 2.1 min on 4 vCPUs (Intel Xeon).", "r²SCAN single point with independent-particle optics (26 atoms, 4×4×4 k-mesh, 1 k-point for the optics, 39 empty bands): 49 s on 4 vCPUs (Intel Xeon).", "Together these used 21 vCPU-minutes."]}}